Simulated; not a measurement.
{"formula": "La4RuSe3", "space_group": "P2/c", "property": "Mössbauer parameters", "of": {"nucleus": "99Ru"}, "method": {"name": "r²SCAN+rVV10", "program": "dft", "known_error": "In our tests its isomer shifts missed 11 measured ones by 0.06 mm/s on average, of a range of 1.9."}, "notes": ["The parameters are for atoms at rest. Velocities are for the γ ray of 89.4 keV. The coupling is eQVzz, for the excited level's tabulated quadrupole moment Q of +231 mb (Stone, IAEA, INDC(NDS)-0833, 2021).", "The isomer shift is against Ru metal, from the density at the nucleus by a straight line that is fitted to the measured shifts of 11 sites. Four of those are complex ions, which we calculated in salts of our own choice. We haven't compared this nucleus's calculated couplings with measured ones."], "structure": {"cell": {"a": 7.64, "b": 8.595, "c": 7.371, "beta": 110.23}, "sites": [["La", "4g", 0.2287, 0.1135, -0.0038], ["La", "4g", 0.2334, 0.3522, 0.4762], ["Ru", "2e", 0, 0.1337, 0.25], ["Se", "2e", 0, 0.6204, 0.25], ["Se", "2f", 0.5, 0.3812, 0.25], ["Se", "2f", 0.5, 0.8743, 0.25]], "relaxed_in": "r²SCAN+rVV10", "starting_structure": "a calculated one from the Alexandria database"}, "values": {"sites": {"Ru": {"isomer_shift_mm_per_s": 0.55, "quadrupole_coupling_mm_per_s": -0.93, "Vzz_1e21_V_per_m2": -11.9, "asymmetry": 0.0, "Vzz_axis": "towards a neighbouring La"}}}, "ground_state": {"method": "r²SCAN+rVV10", "program": "dft", "energy_above_hull_meV_per_atom": 18, "magnetic_order": "none"}, "notes_on_the_results": {"notes": ["By Löwdin's projections, Ru's d orbitals hold 7.53 electrons, and dxy + dx²−y² − (dxz + dyz)/2 − dz² is −0.06, with z along the axis of Vzz. These counts move charge from anions to cations, so they compare only between sites with like neighbours, and to about 0.03 electron. A positive imbalance makes Vzz more positive, but uneven p orbitals, which aren't counted, often outweigh it."]}, "run_times": {"this_property": ["r²SCAN+rVV10 single point with electric field gradients, 2 runs (16 atoms): 23 s (192 k-points) and 28 s (432 k-points) on 16 vCPUs (AMD EPYC).", "r²SCAN+rVV10 single point (16 atoms, 192 k-points): 35 s on 16 vCPUs (AMD EPYC).", "Together these used 23 vCPU-minutes."]}}